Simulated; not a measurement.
{"series": "Core levels of the products of the adsorption of XeF2 on α-cristobalite SiO₂(101)", "what_changes": "how the surface is ended", "about": "These values are gathered from the members' own records, and the series may have further members that aren't given here. A pair of members is compared in the methods that have both. The methods disagree on it if two put it in opposite orders, each by more than any stated margin, and it's otherwise too close to tell if one is within that margin. Signs are counted likewise. A percentage is null where the mean size is within the margin. Agreement between methods doesn't show that they're right.", "quantities": [{"quantity": "Xe 3d5/2 binding energy from the clean face's vacuum level, in eV", "methods_and_checks": ["Plane-wave PAW DFT in VASP 6.6.1, as the difference of total energies with and without a core hole, corrected on a surface for the hole's periodic images. Each functional takes the same structure, which r²SCAN+rVV10 in our DFT code relaxed, mostly from a learned potential's proposal. Each element's binding energies are tied to one measured line, so the functionals' agreement on their size shows little, and it's their changes between members that test them. The runs have a frozen core, and on our test molecules r²SCAN's 2p shifts of Al, Si, P and S were on average 6 to 7% larger than all-electron PySCF's, by up to 0.6 eV, and some metals' were off by as large a share or more. A small shift whose initial- and final-state parts nearly cancel can be off by a larger one. A member with unlike atoms of an element gives the sort that its note names. Unless the quantity names an element, that atom can be of another element from one member to the next, as the one that binds comes first. Outside metals each face has its own zero, its vacuum level, so a change of binding energy between faces includes that of their potentials, and spectra wouldn't show it as it stands. Members can differ in their site and coverage, and their own records have the known errors."], "members": [{"member": "α-cristobalite SiO₂(101) with 4.9 Si–CH₃ per nm²", "note": "3d5/2 of Xe in FXe, bonded to F, and to C of the surface; its sort is unchecked against measurements", "r²SCAN": 676.76, "HSE06": 676.87, "PBEsol": 676.7}, {"member": "α-cristobalite SiO₂(101) with 4.9 single silanols per nm²", "note": "3d5/2 of Xe in FXe, bonded to F, and to O of the surface; its own record has a doubt; its sort is unchecked against measurements. Its energy was slow to settle, probably as electrons drifted into a level that the hole pulls down, so every functional's value may include some or all of that transfer.", "r²SCAN": 678.09, "HSE06": 678.31, "PBEsol": 677.96}, {"member": "α-cristobalite SiO₂(101) with 2.4 OSiMe₃ and 2.4 OH per nm²", "note": "3d5/2 of Xe (which has no bond to the surface); its sort is unchecked against measurements", "r²SCAN": 675.2, "HSE06": 675.18, "PBEsol": 675.14}], "agreement": {"margin": 0.1, "all methods": {"on_each_member's_sign": {"agree": 3, "disagree": 0}, "on_each_pair's_order": {"agree": 3, "disagree": 0}}, "HSE06 against r²SCAN": {"on_each_member's_sign": {"agree": 3, "disagree": 0}, "on_each_pair's_order": {"agree": 3, "disagree": 0}, "mean_difference": 0.103, "mean_absolute_difference_as_percent_of_the_mean_size": 0.0, "mean_absolute_difference_in_changes_between_members_as_percent_of_their_mean_size": 8.3}, "PBEsol against r²SCAN": {"on_each_member's_sign": {"agree": 3, "disagree": 0}, "on_each_pair's_order": {"agree": 3, "disagree": 0}, "mean_difference": -0.0833, "mean_absolute_difference_as_percent_of_the_mean_size": 0.0, "mean_absolute_difference_in_changes_between_members_as_percent_of_their_mean_size": 2.4}}}, {"quantity": "shift from free XeF2's Xe bonded to 2 F, in eV", "methods_and_checks": ["Plane-wave PAW DFT in VASP 6.6.1, as the difference of total energies with and without a core hole, corrected on a surface for the hole's periodic images. Each functional takes the same structure, which r²SCAN+rVV10 in our DFT code relaxed, mostly from a learned potential's proposal. Each element's binding energies are tied to one measured line, so the functionals' agreement on their size shows little, and it's their changes between members that test them. The runs have a frozen core, and on our test molecules r²SCAN's 2p shifts of Al, Si, P and S were on average 6 to 7% larger than all-electron PySCF's, by up to 0.6 eV, and some metals' were off by as large a share or more. A small shift whose initial- and final-state parts nearly cancel can be off by a larger one. A member with unlike atoms of an element gives the sort that its note names. Unless the quantity names an element, that atom can be of another element from one member to the next, as the one that binds comes first. Outside metals each face has its own zero, its vacuum level, so a change of binding energy between faces includes that of their potentials, and spectra wouldn't show it as it stands. Members can differ in their site and coverage, and their own records have the known errors."], "members": [{"member": "α-cristobalite SiO₂(101) with 4.9 Si–CH₃ per nm²", "note": "3d5/2 of Xe in FXe, bonded to F, and to C of the surface; counted from free XeF2's Xe bonded to 2 F; its sort is unchecked against measurements", "r²SCAN": -2.86, "HSE06": -2.96, "PBEsol": -2.78}, {"member": "α-cristobalite SiO₂(101) with 4.9 single silanols per nm²", "note": "3d5/2 of Xe in FXe, bonded to F, and to O of the surface; counted from free XeF2's Xe bonded to 2 F; its own record has a doubt; its sort is unchecked against measurements. Its energy was slow to settle, probably as electrons drifted into a level that the hole pulls down, so every functional's value may include some or all of that transfer.", "r²SCAN": -1.52, "HSE06": -1.52, "PBEsol": -1.51}, {"member": "α-cristobalite SiO₂(101) with 2.4 OSiMe₃ and 2.4 OH per nm²", "note": "3d5/2 of Xe (which has no bond to the surface); counted from free XeF2's Xe bonded to 2 F; its sort is unchecked against measurements", "r²SCAN": -4.41, "HSE06": -4.65, "PBEsol": -4.33}], "agreement": {"margin": 0.1, "all methods": {"on_each_member's_sign": {"agree": 3, "disagree": 0}, "on_each_pair's_order": {"agree": 3, "disagree": 0}}, "HSE06 against r²SCAN": {"on_each_member's_sign": {"agree": 3, "disagree": 0}, "on_each_pair's_order": {"agree": 3, "disagree": 0}, "mean_difference": -0.113, "mean_absolute_difference_as_percent_of_the_mean_size": 3.9, "mean_absolute_difference_in_changes_between_members_as_percent_of_their_mean_size": 8.3}, "PBEsol against r²SCAN": {"on_each_member's_sign": {"agree": 3, "disagree": 0}, "on_each_pair's_order": {"agree": 3, "disagree": 0}, "mean_difference": 0.0567, "mean_absolute_difference_as_percent_of_the_mean_size": 1.9, "mean_absolute_difference_in_changes_between_members_as_percent_of_their_mean_size": 2.4}}}, {"quantity": "F 1s binding energy from the clean face's vacuum level, in eV", "methods_and_checks": ["Plane-wave PAW DFT in VASP 6.6.1, as the difference of total energies with and without a core hole, corrected on a surface for the hole's periodic images. Each functional takes the same structure, which r²SCAN+rVV10 in our DFT code relaxed, mostly from a learned potential's proposal. Each element's binding energies are tied to one measured line, so the functionals' agreement on their size shows little, and it's their changes between members that test them. The runs have a frozen core, and on our test molecules r²SCAN's 2p shifts of Al, Si, P and S were on average 6 to 7% larger than all-electron PySCF's, by up to 0.6 eV, and some metals' were off by as large a share or more. A small shift whose initial- and final-state parts nearly cancel can be off by a larger one. A member with unlike atoms of an element gives the sort that its note names. Unless the quantity names an element, that atom can be of another element from one member to the next, as the one that binds comes first. Outside metals each face has its own zero, its vacuum level, so a change of binding energy between faces includes that of their potentials, and spectra wouldn't show it as it stands. Members can differ in their site and coverage, and their own records have the known errors."], "members": [{"member": "α-cristobalite SiO₂(101) with 4.9 Si–CH₃ per nm²", "note": "1s of F, bonded to Si of the surface; its sort is unchecked against measurements", "r²SCAN": 691.7, "HSE06": 691.62, "PBEsol": 691.58}, {"member": "α-cristobalite SiO₂(101) with 4.9 single silanols per nm²", "note": "1s of F, bonded to Si of the surface; its sort is unchecked against measurements", "r²SCAN": 692.5, "HSE06": 692.46, "PBEsol": 692.39}, {"member": "α-cristobalite SiO₂(101) with 2.4 OSiMe₃ and 2.4 OH per nm²", "note": "1s of F, bonded to Si of the surface; its sort is unchecked against measurements", "r²SCAN": 691.24, "HSE06": 691.16, "PBEsol": 691.16}], "agreement": {"margin": 0.1, "all methods": {"on_each_member's_sign": {"agree": 3, "disagree": 0}, "on_each_pair's_order": {"agree": 3, "disagree": 0}}, "HSE06 against r²SCAN": {"on_each_member's_sign": {"agree": 3, "disagree": 0}, "on_each_pair's_order": {"agree": 3, "disagree": 0}, "mean_difference": -0.0667, "mean_absolute_difference_as_percent_of_the_mean_size": 0.0, "mean_absolute_difference_in_changes_between_members_as_percent_of_their_mean_size": 3.2}, "PBEsol against r²SCAN": {"on_each_member's_sign": {"agree": 3, "disagree": 0}, "on_each_pair's_order": {"agree": 3, "disagree": 0}, "mean_difference": -0.103, "mean_absolute_difference_as_percent_of_the_mean_size": 0.0, "mean_absolute_difference_in_changes_between_members_as_percent_of_their_mean_size": 3.2}}}, {"quantity": "shift from free XeF2's F bonded to Xe, in eV", "methods_and_checks": ["Plane-wave PAW DFT in VASP 6.6.1, as the difference of total energies with and without a core hole, corrected on a surface for the hole's periodic images. Each functional takes the same structure, which r²SCAN+rVV10 in our DFT code relaxed, mostly from a learned potential's proposal. Each element's binding energies are tied to one measured line, so the functionals' agreement on their size shows little, and it's their changes between members that test them. The runs have a frozen core, and on our test molecules r²SCAN's 2p shifts of Al, Si, P and S were on average 6 to 7% larger than all-electron PySCF's, by up to 0.6 eV, and some metals' were off by as large a share or more. A small shift whose initial- and final-state parts nearly cancel can be off by a larger one. A member with unlike atoms of an element gives the sort that its note names. Unless the quantity names an element, that atom can be of another element from one member to the next, as the one that binds comes first. Outside metals each face has its own zero, its vacuum level, so a change of binding energy between faces includes that of their potentials, and spectra wouldn't show it as it stands. Members can differ in their site and coverage, and their own records have the known errors."], "members": [{"member": "α-cristobalite SiO₂(101) with 4.9 Si–CH₃ per nm²", "note": "1s of F, bonded to Si of the surface; counted from free XeF2's F bonded to Xe; its sort is unchecked against measurements", "r²SCAN": 0.35, "HSE06": 0.4, "PBEsol": 0.12}, {"member": "α-cristobalite SiO₂(101) with 4.9 single silanols per nm²", "note": "1s of F, bonded to Si of the surface; counted from free XeF2's F bonded to Xe; its sort is unchecked against measurements", "r²SCAN": 1.15, "HSE06": 1.24, "PBEsol": 0.93}, {"member": "α-cristobalite SiO₂(101) with 2.4 OSiMe₃ and 2.4 OH per nm²", "note": "1s of F, bonded to Si of the surface; counted from free XeF2's F bonded to Xe; its sort is unchecked against measurements", "r²SCAN": -0.11, "HSE06": -0.06, "PBEsol": -0.3}], "agreement": {"margin": 0.1, "all methods": {"on_each_member's_sign": {"agree": 2, "disagree": 0, "too_close_to_tell": 1}, "on_each_pair's_order": {"agree": 3, "disagree": 0}}, "HSE06 against r²SCAN": {"on_each_member's_sign": {"agree": 2, "disagree": 0, "too_close_to_tell": 1}, "on_each_pair's_order": {"agree": 3, "disagree": 0}, "mean_difference": 0.0633, "mean_absolute_difference_as_percent_of_the_mean_size": 11.8, "mean_absolute_difference_in_changes_between_members_as_percent_of_their_mean_size": 3.2}, "PBEsol against r²SCAN": {"on_each_member's_sign": {"agree": 3, "disagree": 0}, "on_each_pair's_order": {"agree": 3, "disagree": 0}, "mean_difference": -0.213, "mean_absolute_difference_as_percent_of_the_mean_size": 39.8, "mean_absolute_difference_in_changes_between_members_as_percent_of_their_mean_size": 3.2}}}, {"quantity": "shift from the substrate's own line, of a surface atom that the species has changed, in eV", "methods_and_checks": ["Plane-wave PAW DFT in VASP 6.6.1, as the difference of total energies with and without a core hole, corrected on a surface for the hole's periodic images. Each functional takes the same structure, which r²SCAN+rVV10 in our DFT code relaxed, mostly from a learned potential's proposal. Each element's binding energies are tied to one measured line, so the functionals' agreement on their size shows little, and it's their changes between members that test them. The runs have a frozen core, and on our test molecules r²SCAN's 2p shifts of Al, Si, P and S were on average 6 to 7% larger than all-electron PySCF's, by up to 0.6 eV, and some metals' were off by as large a share or more. A small shift whose initial- and final-state parts nearly cancel can be off by a larger one. A member with unlike atoms of an element gives the sort that its note names. Unless the quantity names an element, that atom can be of another element from one member to the next, as the one that binds comes first. Outside metals each face has its own zero, its vacuum level, so a change of binding energy between faces includes that of their potentials, and spectra wouldn't show it as it stands. Members can differ in their site and coverage, and their own records have the known errors."], "members": [{"member": "α-cristobalite SiO₂(101) with 4.9 Si–CH₃ per nm²", "note": "2p3/2 of surface Si bonded to 3 O, and to F of the species; its sort is unchecked against measurements", "r²SCAN": 0.71, "HSE06": 0.74, "PBEsol": 0.67}, {"member": "α-cristobalite SiO₂(101) with 4.9 single silanols per nm²", "note": "2p3/2 of surface Si bonded to 3 O, and to F of the species; its sort is unchecked against measurements", "r²SCAN": 0.45, "HSE06": 0.46, "PBEsol": 0.42}, {"member": "α-cristobalite SiO₂(101) with 2.4 OSiMe₃ and 2.4 OH per nm²", "note": "2p3/2 of surface Si bonded to O and 2 C, and to F of the species; its sort is unchecked against measurements", "r²SCAN": -0.94, "HSE06": -0.92, "PBEsol": -0.82}], "agreement": {"margin": 0.1, "all methods": {"on_each_member's_sign": {"agree": 3, "disagree": 0}, "on_each_pair's_order": {"agree": 3, "disagree": 0}}, "HSE06 against r²SCAN": {"on_each_member's_sign": {"agree": 3, "disagree": 0}, "on_each_pair's_order": {"agree": 3, "disagree": 0}, "mean_difference": 0.02, "mean_absolute_difference_as_percent_of_the_mean_size": 2.9, "mean_absolute_difference_in_changes_between_members_as_percent_of_their_mean_size": 1.2}, "PBEsol against r²SCAN": {"on_each_member's_sign": {"agree": 3, "disagree": 0}, "on_each_pair's_order": {"agree": 3, "disagree": 0}, "mean_difference": 0.0167, "mean_absolute_difference_as_percent_of_the_mean_size": 9.0, "mean_absolute_difference_in_changes_between_members_as_percent_of_their_mean_size": 9.7}}}]}